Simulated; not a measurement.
{"formula": "BiVO4", "space_group": "I4_1/a", "property": "dielectric response", "method": {"name": "r²SCAN perturbation theory, at 0 K", "program": "dft", "known_error": "In our tests of r²SCAN on salts of Pb or Bi, without spin–orbit coupling, the static permittivity was typically 17% from the measured one and up to 68% (12 crystals), and no electronic permittivity under 10 was compared with a measurement."}, "notes": ["The indices and the reflectance, at normal incidence, hold well below the gap and above the vibrations, and the polarisability is by Clausius and Mossotti's relation. A single permittivity is a mean over directions, and the single index and the reflectance follow from the mean electronic permittivity. The principal indices are listed lowest first, and the birefringence is their spread.", "Tensors have x along a and y in the plane of a and b, and a Born tensor is that of the atom at its site's listed position, with a row for each direction of the field.", "The listed frequencies are harmonic, at Γ and transverse, with each degenerate set given once. Stability away from Γ wasn't calculated.", "The remaining notes are on the crystal's structure and ground state.", "With spin–orbit coupling a gap in r²SCAN is usually too narrow, so it needn't be nearer the real one than the gap without."], "structure": {"origin_choice": 2, "cell": {"a": 5.121, "c": 11.621}, "sites": [["Bi", "4a", 0, 0.25, 0.125], ["V", "4b", 0, 0.25, 0.625], ["O", "16f", 0.1391, 0.0011, 0.7037]], "relaxed_in": "r²SCAN", "starting_structure": "a measured one from the Crystallography Open Database"}, "values": {"static_permittivity": 74.6, "electronic_permittivity": 6.46, "ionic_permittivity": 68.2, "refractive_index": 2.54, "principal_refractive_indices": [2.406, 2.608, 2.608], "birefringence": 0.201, "reflectance_below_the_gap": 0.19, "electronic_polarisability_Å3_per_formula_unit": 11.7, "static_permittivity_tensor": [[66.9, 0, 0], [0, 66.9, 0], [0, 0, 90.1]], "electronic_permittivity_tensor": [[6.8, 0, 0], [0, 6.8, 0], [0, 0, 5.79]], "born_charges_e": [{"site": "Bi", "mean": 5.81, "tensor": [[5.8, -0.1, 0], [0.1, 5.8, 0], [0, 0, 5.85]]}, {"site": "V", "mean": 5.04, "tensor": [[5.58, -0.01, 0], [0.01, 5.58, 0], [0, 0, 3.96]]}, {"site": "O", "mean": -2.71, "tensor": [[-2.33, 1.54, -0.19], [1.49, -3.36, 1.42], [-0.2, 1.17, -2.45]]}], "infrared_active_frequencies_cm-1": [63, 100, 142, 275, 340, 421, 704, 715], "permittivity_that_each_adds": [26.9, 35.9, 1.38, 0.38, 0.44, 0.18, 2.33, 0.65], "other_optical_frequencies_cm-1": [55, 61, 129, 138, 223, 265, 274, 344, 352, 386, 393, 453, 707, 742, 814, 825], "highest_polar_longitudinal_frequency_cm-1": 887}, "measured": ["The measured highest Raman-active phonon that isn't an LO mode is 831 cm⁻¹, at room temperature, by Raman scattering, on single crystals and a powder, for the crystal whose published structure has space group C2/c (Pellicer-Porres et al., Physical Review B, 2018).", "The measured static permittivity is about 68, by microwave measurement at 5 GHz, on a polycrystal, for the crystal whose published structure has space group C2/c (quoted by Zhou et al., Journal of Materials Chemistry C, 2018).", "A measured frequency includes anharmonicity, which a harmonic one leaves out, and a mode that the measurement doesn't see can lie higher.", "A static permittivity can change greatly with temperature where a phonon is soft.", "Measured on BiVO4 (monoclinic scheelite (clinobisvanite), C2/c): highest zone-centre phonon 826 cm⁻¹ (powder, Raman spectroscopy).", "Measured on BiVO4 (phase not stated): refractive index 2.45 (single crystal, at 670 nm, mean refractive index).", "Measured on BiVO4 (phase not stated): refractive index 2.45 (at 670 nm, mean index).", "Measured on BiVO4 (C2/c): static permittivity 68 (ceramic, microwave frequency)."], "ground_state": {"method": "r²SCAN", "program": "dft", "energy_above_hull_meV_per_atom": 0, "magnetic_order": "none"}, "notes_on_the_results": {"notes": ["Of the 68.2 that the ions add to the mean permittivity, 35.9 comes from the vibration at 100 cm⁻¹ (kinetic energy 54% O, 27% Bi and 19% V) and 26.9 from that at 63 cm⁻¹ (35% Bi, 35% O and 30% V). The polar vibrations' mean frequency, weighted by what each adds and taken over inverse squares, is 81 cm⁻¹.", "The lowest optical vibration's kinetic energy is 89% Bi, and the highest one's 100% O.", "The structure's symmetry forbids piezoelectricity.", "The remaining notes are on the crystal's structure and ground state.", "The crystal's relaxation began in space group C2/c with 12 atoms in the primitive cell, and ended within 0.03 Å of the higher symmetry of space group I4_1/a.", "Without spin–orbit coupling, a wide gap in r²SCAN of an oxide of Bi is typically within about 10% of the measured edge of absorption."]}, "run_times": {"this_property": ["r²SCAN DFPT Γ-point phonons, permittivity and Born charges with their ground state (12 atoms, 96 k-points, 192-point k-mesh for the field's response in a reduced basis): 3.2 min on 16 vCPUs (AMD EPYC)."]}}